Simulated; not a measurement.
{"formula": "BeCdGe2P4", "space_group": "I-4", "property": "Seebeck coefficient against doping and temperature", "of": {"carriers": "electrons"}, "method": {"name": "Boltzmann equation at a constant relaxation time, on HSE06's bands with spin–orbit coupling, as our own script fitted them to its levels and r²SCAN's", "program": "The DFT code and BoltzTraP2 26.3.1", "known_error": "In our only tests with gaps over 1 eV in r²SCAN, on three oxides and TiCoSb, whose gaps reach 2.2 eV, it fell short of all 14 measured coefficients, typically by a third."}, "notes": ["BoltzTraP2 interpolated the bands from 436 k-points that symmetry leaves distinct, and misses further points near the edges by about 2 meV.", "Each mass is that of one parabolic band with as many electrons and the same conductivity or Seebeck coefficient.", "The values without an axis are for grains of all orientations side by side.", "While one sign of carrier conducts, the coefficient depends on how the relaxation time changes with energy, and not on its length. The second set of values has scattering in proportion to the density of states, which in doped crystals missed measurements by more, nearly always falling short, and sometimes had the wrong sign.", "Doping only moves the Fermi level in the static crystal's bands, which is crude at 10²¹ per cm³. Phonon drag and polarons are left out, and whether the crystal can be so doped or so heated isn't calculated.", "The remaining notes are on the crystal's structure and ground state.", "The gap in r²SCAN is typically 20 to 30% too narrow, by our tests."], "caution": "Some of these results are doubtful; see the notes after them.", "structure": {"cell": {"a": 5.444, "c": 10.735}, "sites": [["Be", "2a", 0, 0, 0], ["Cd", "2c", 0, 0.5, 0.25], ["Ge", "2b", 0, 0, 0.5], ["Ge", "2d", 0, 0.5, 0.75], ["P", "8g", 0.2247, 0.2538, 0.8854]], "relaxed_in": "r²SCAN", "starting_structure": "a calculated one from the Open Quantum Materials Database"}, "values": {"net_doping_per_cm3": [1e+18, 1e+19, 1e+20, 1e+21], "seebeck_coefficient_microvolt_per_K": {"300 K": [-416, -231, -106, -56], "600 K": [-561, -367, -201, -109], "900 K": [-661, -464, -281, -148]}, "seebeck_coefficient_with_scattering_by_density_of_states_microvolt_per_K": {"300 K": [-330, -145, -32, 4], "600 K": [-444, -250, -89, -15], "900 K": [-524, -328, -149, -43]}, "seebeck_coefficient_by_axis_microvolt_per_K": {"a": {"300 K": [-413, -228, -103, -64], "600 K": [-560, -366, -203, -121], "900 K": [-668, -472, -291, -160]}, "c": {"300 K": [-423, -240, -114, -33], "600 K": [-562, -368, -194, -71], "900 K": [-639, -442, -255, -107]}}, "conductivity_over_relaxation_time_1e18_per_ohm_m_s": {"300 K": [0.091, 0.88, 7.2, 49], "600 K": [0.072, 0.71, 6.4, 48], "900 K": [0.059, 0.59, 5.6, 46]}, "conductivity_over_relaxation_time_by_axis_1e18_per_ohm_m_s": {"a": {"300 K": [0.1, 0.97, 7.7, 55], "600 K": [0.078, 0.77, 6.9, 55], "900 K": [0.065, 0.65, 6.2, 54]}, "c": {"300 K": [0.071, 0.69, 6.3, 38], "600 K": [0.06, 0.59, 5.5, 34], "900 K": [0.047, 0.47, 4.4, 30]}}, "undoped_seebeck_coefficient_microvolt_per_K": {"900 K": -47}, "undoped_seebeck_coefficient_with_scattering_by_density_of_states_microvolt_per_K": {"900 K": -161}, "undoped_seebeck_coefficient_by_axis_microvolt_per_K": {"a": {"900 K": -92}, "c": {"900 K": 64}}, "undoped_conductivity_over_relaxation_time_1e18_per_ohm_m_s": {"900 K": 0.00022}, "undoped_conductivity_over_relaxation_time_by_axis_1e18_per_ohm_m_s": {"a": {"900 K": 0.00023}, "c": {"900 K": 0.00019}}, "undoped_carriers_of_each_sign_per_cm3": {"900 K": 2000000000000000.0}, "fermi_level_above_the_conduction_band_bottom_eV": {"300 K": [-0.05, 0.01, 0.11, 0.32], "600 K": [-0.19, -0.06, 0.08, 0.29], "900 K": [-0.36, -0.18, 0.01, 0.26]}, "conductivity_mass_in_electron_masses": {"300 K": [0.31, 0.32, 0.39, 0.57], "600 K": [0.39, 0.4, 0.44, 0.59], "900 K": [0.47, 0.48, 0.5, 0.62]}, "seebeck_mass_in_electron_masses": {"300 K": [0.55, 0.58, 0.83, 1.9], "600 K": [0.84, 0.86, 1.0, 2.0], "900 K": [1.2, 1.2, 1.4, 2.0]}, "highest_power_factor_over_relaxation_time_1e10_W_per_m_K2_s": {"300 K": 16, "600 K": 57, "900 K": 100}, "doping_at_that_power_factor_per_cm3": {"300 K": 1e+21, "600 K": 1e+21, "900 K": 1e+21}, "seebeck_coefficient_at_that_power_factor_microvolt_per_K": {"300 K": -56, "600 K": -109, "900 K": -148}, "with_a_coefficient_of_at_least_100_microvolt_per_K": {"highest_power_factor_over_relaxation_time_1e10_W_per_m_K2_s": {"300 K": 8.3}, "doping_at_that_power_factor_per_cm3": {"300 K": 1e+20}, "seebeck_coefficient_at_that_power_factor_microvolt_per_K": {"300 K": -100}}, "gap_of_these_bands_eV": 1.69}, "ground_state": {"method": "r²SCAN", "program": "dft", "energy_above_hull_meV_per_atom": 44, "magnetic_order": "none"}, "notes_on_the_results": {"notes": ["The bands are r²SCAN's, corrected by a fit to HSE06's own levels at 55 k-points. Near the edges the fit misses a point that is left out of it by about 5 meV, on average.", "The bands have a gap of 1.69 eV, against a gap of 1.22 eV in r²SCAN with spin–orbit coupling.", "Within 0.3 eV of their bottom, the conduction bands have minima at the zone-boundary point k = (0.5, 0.5, 0) (2 valleys), at the zone-boundary point k = (0, 0, 1) (one valley, 0.06 eV higher), at the zone-boundary point k = (0, 0, 1) (one valley, 0.21 eV higher) and at Γ (one valley, 0.29 eV higher). Here k is in the reciprocal axes of the conventional cell. Valleys with a barrier of under 15 meV between them count as one.", "The undoped values hang on the gap, and the coefficient above all on the assumption that electrons and holes have the same relaxation time. At 900 K they hold only for a perfect crystal, since a real one's defects can outnumber so few carriers. At 900 K the coefficient can be tens of μV/K off, since the sums count no state over 18 kT from the Fermi level. At 300 and 600 K the gap is too wide for the sums to give them.", "The highest power factor is sought among the dopings of 10¹⁷ to 10²¹ per cm³ that give the coefficient the carriers' own sign, and leave the Fermi level within 0.5 eV of the gap. At 300, 600 and 900 K it is still rising at one of those limits. At 300 K its coefficient is under 100 μV/K in size, so the carriers' own conduction of heat would leave a poor thermoelectric."]}, "run_times": {"this_property": ["r²SCAN+SOC single point with band energies, 5 runs (8 atoms, 75 k-points): from 8 s (bands at 20 k-points) to 28 s (bands at 178 k-points) on 16 vCPUs (AMD EPYC), summing to 87 s.", "r²SCAN+SOC single point with band energies, 3 runs (8 atoms, 75 k-points): from 19 s (bands at 8 k-points) to 21 s (bands at 10 k-points) on 4 vCPUs (AMD EPYC), summing to 60 s.", "Gaussian-process model of a hybrid's correction to the bands, 3 runs: 2 s each on 4 vCPUs (Intel Xeon), summing to 6 s.", "HSE06+SOC single point with band energies, 2 runs (8 atoms, 32 k-points, light settings): 65 s (bands at 20 k-points) and 82 s (bands at 27 k-points) on 16 vCPUs (AMD EPYC).", "BoltzTraP2, band interpolation and Boltzmann transport (8 atoms, 14 bands, 436 irreducible k-points): 19 s on 4 vCPUs (Intel Xeon).", "BoltzTraP2, band interpolation and search for valleys (8 atoms, 14 bands, 436 irreducible k-points): 19 s on 4 vCPUs (Intel Xeon).", "Together these used 69 vCPU-minutes."]}}